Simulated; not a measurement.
{"formula": "Cs2GaVCl6", "space_group": "Fm-3m", "property": "relaxed structure and formation energy", "method": {"name": "r²SCAN+U+rVV10 (U = 1 eV on V)", "program": "dft", "known_error": "On oxides and halides with a U in our tests, it missed measured formation enthalpies by 0.03 eV per atom and volumes by 2% on average. Its competing phases and elements may have used any of our builds. Put on one zero, their energies agreed within 0.13 meV per atom in nine of ten, but about one magnetic run in fifty ended in another state."}, "notes": ["A learned potential took the relaxation's first steps, and DFT finished it. No distortion of lower symmetry was looked for, except any that an order of spins or orbitals brings, so the crystal may be unstable against one.", "The hull is built from a list of measured and predicted phases of these elements, in the same method. Most of those were relaxed by a learned potential and then loosely by DFT, which in a few left the potential's cell as it was.", "The energies of the metals with a U, and of O₂, F₂ and Cl₂, each have a shift that is fitted to measured formation enthalpies.", "The formation energy is relative to bcc Cs, α-Ga, V's fitted energy and Cl₂'s fitted energy.", "Our list of phases has no other structure of this formula, so none was compared.", "Its gap is called direct or indirect in the zone of the magnetic cell, which is twice as large as the crystal's primitive cell and folds its bands.", "In our tests on five chlorides and bromides, the gap in r²SCAN with a U was up to 1.5 eV too narrow.", "r²SCAN+U+rVV10 can choose the wrong magnetic order, or give one to a crystal that really has none."], "caution": "Some of these results are doubtful; see the notes after them.", "structure": {"cell": {"a": 10.442}, "sites": [["Cs", "8c", 0.25, 0.25, 0.25], ["Ga", "4a", 0, 0, 0], ["V", "4b", 0.5, 0.5, 0.5], ["Cl", "24e", 0.2703, 0, 0]], "relaxed_in": "r²SCAN+U+rVV10 (U = 1 eV on V)", "before_relaxation": {"source": "a calculated one from the Alexandria database", "space_group": "Fm-3m", "cell": {"a": 10.66}, "sites": [["Cs", "8c", 0.25, 0.25, 0.25], ["Ga", "4a", 0, 0, 0], ["V", "4b", 0.5, 0.5, 0.5], ["Cl", "24e", 0.274, 0, 0]]}}, "values": {"formation_energy_eV_per_atom": -1.735, "energy_above_hull_meV_per_atom": 126, "band_gap_eV": 1.18, "gap_is_direct": true, "least_direct_gap_eV": 1.18, "density_g_per_cm3": 3.5, "volume_Å3_per_atom": 28.46, "magnetic_order": "antiferromagnetic", "kind_of_order_is_decided_in_this_method": true, "net_moment_μB_per_formula_unit": 0.0, "dimensions_of_bonding": 3, "is_polar": false, "nearest_neighbours_Å": {"V–Cl": 2.4, "Ga–Cl": 2.82, "Cs–Cl": 3.7}, "neighbours": {"Cs": "12 Cl at 3.70 Å [CsCl₁₂ cuboctahedron]", "Ga": "6 Cl at 2.82 Å [GaCl₆ octahedron]", "V": "6 Cl at 2.40 Å [VCl₆ octahedron]", "Cl": "1 V at 2.40 Å, 1 Ga at 2.82 Å (V–Cl–Ga 180°) and 4 Cs at 3.70 Å"}, "lowest_mixture_of_other_formulas": [{"formula": "CsGaCl3", "space_group": "P-1", "share_of_atoms": 0.5, "formation_energy_eV_per_atom": -1.741, "structure_is_by_analogy": true}, {"formula": "CsVCl3", "space_group": "P6_3/mmc", "share_of_atoms": 0.5, "formation_energy_eV_per_atom": -1.98, "structure_is_from": "the Materials Project"}], "energy_above_that_mixture_meV_per_atom": 126}, "notes_on_the_results": {"notes": ["Through its 6 Cl, Ga shares corners with 6 V. Through its 6 Cl, V shares corners with 6 Ga. That count leaves out Cs.", "Occupations of the d shells' natural orbitals, out of 1 for each spin, with U = 1 eV on V: V, majority 0.99 × 2, 0.30 × 2, 0.12 and minority 0.23 × 2, 0.08, 0.06 × 2.", "The electrons with a U may settle in several states, and this is the lowest that a search found in this cell. The orbitals with a U have less symmetry than the starting structure, and the atoms were free to follow."]}, "run_times": {"relaxation_and_ground_state": ["The learned potential PET-OMat, first guess at the structure, which DFT may not use (10 atoms): 8 s on 4 vCPUs (AMD EPYC).", "r²SCAN+U+rVV10 single point, 2 runs (10 atoms, 3×3×3 k-mesh): 16 s (light settings) and 49 s (spin-polarised) on 4 vCPUs (Intel Xeon).", "r²SCAN+U+rVV10 search for the lowest filling of the orbitals, 2 runs (spin-polarised, light settings): 62 s (20 atoms, 4 k-points) and 2.6 min (10 atoms, 2×2×2 k-mesh) on 4 vCPUs (Intel Xeon).", "r²SCAN+U+rVV10 single point, 5 runs (10 atoms, spin-polarised): from 9 s to 15 s (both of those: 3×3×3 k-mesh) on 4 vCPUs (Intel Xeon), summing to 59 s.", "r²SCAN+U+rVV10 single point, 4 runs (20 atoms, spin-polarised, light settings): from 9 s (15 k-points) to 17 s (32 k-points) on 16 vCPUs (Intel Xeon), summing to 52 s.", "r²SCAN+U+rVV10 relaxation, 2 runs (10 atoms, 3×3×3 k-mesh, spin-polarised): 11 s (2 steps) and 21 s (7 steps) on 4 vCPUs (Intel Xeon).", "r²SCAN+U+rVV10 relaxation, 3 runs (spin-polarised, 2 steps): from 7 s (10 atoms, 128 k-points) to 36 s (20 atoms, 64 k-points) on 16 vCPUs (Intel Xeon), summing to 54 s.", "r²SCAN+U+rVV10 single point with band energies, 2 runs (20 atoms, 64 k-points, spin-polarised): 26 s (bands at 17 k-points) and 51 s (bands at 54 k-points) on 16 vCPUs (Intel Xeon).", "Together these used 74 vCPU-minutes."]}}